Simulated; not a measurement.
{"formula": "ZrTi4", "space_group": "I4/m", "property": "Bader charges", "method": {"name": "r²SCAN, with Bader's analysis of an all-electron density by linearised augmented plane waves (LAPW), on the structure that was relaxed by PAW", "program": "The DFT code, after a first analysis in the DFT code", "known_error": "LAPW is used since a first analysis by PAW showed a very flat density between the atoms. There a small change of the density can create, remove or multiply the electrons outside the atoms, and the DFT code warns that even a small error or strain can change an atom's charge by over 1 e. We give no figure for LAPW's own error, and these values are for one functional, one volume and one k-mesh, and for its default basis. A larger basis can still change or remove a faint maximum."}, "notes": ["A Bader charge is not an oxidation state: in a salt it's usually smaller, and in an alloy it also counts how the atoms share the space.", "Our own script averages the atoms' charges, and gives any maximum of the density on a bond between two like atoms of a non-metal or metalloid to those atoms.", "Electrons between the atoms, as in an electride, count as an atom's unless the density has a maximum there."], "values": {"mean_charges_e": {"Zr": -0.32, "Ti": 0.13}, "mean_basin_volumes_Å3": {"Zr": 23.1, "Ti": 17.1}, "electrons_outside_the_atoms_per_formula_unit": 0.22}, "structure": {"cell": {"a": 6.634, "c": 4.201}, "sites": [["Zr", "2a", 0, 0, 0], ["Ti", "8h", 0.192, 0.4071, 0]], "relaxed_in": "r²SCAN", "starting_structure": "a calculated one from the Alexandria database"}, "ground_state": {"method": "r²SCAN", "program": "dft", "energy_above_hull_meV_per_atom": 100, "magnetic_order": "none"}, "notes_on_the_results": {"notes": ["The density has maxima away from the nuclei, whose 0.22 electrons per formula unit belong to no atom.", "Those maxima are faint: on the way to a nearby nucleus the density falls by at most 0.34%. The charges of a formula unit's atoms add up to the electrons outside the atoms, and so depend on them too.", "No other run in this record confirms LAPW's figures."]}, "run_times": {"this_property": ["r²SCAN single point with Bader charges (5 atoms, 1,215 k-points): 31 s on 4 vCPUs (AMD EPYC).", "r²SCAN all-electron LAPW single point with Bader charges (5 atoms, 1,215 k-points): 73 s on 4 vCPUs (Intel Xeon).", "Together these used 6.9 vCPU-minutes."]}}